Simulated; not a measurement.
{"formula": "Hf3Fe8Zn", "space_group": "R3m", "property": "electric field gradients and quadrupole couplings", "method": {"name": "r²SCAN", "program": "dft", "known_error": "In our tests on 74 crystals, none a known magnet or with a U, 83 quadrupole couplings lay typically 10% from the measured ones, but small ones can be far off, and in four salts with nearly degenerate d orbitals Fe's Mössbauer splittings were mostly 1.6 to 3 times too large."}, "notes": ["The gradients are for atoms at rest. Vzz is the tensor's principal value of largest size. A coupling is the size of eQVzz/h, for the isotope's tabulated quadrupole moment Q (Stone, IAEA, INDC(NDS)-0833, 2021). A site's number counts its element's sites in the structure's order.", "Spin–orbit coupling is left out, which can move the gradients at and beside Hf. In our tests it moved some heavy elements' by next to nothing, and Bi's in Bi₂Se₃ by over half.", "The gradients are those of the magnetic state, whose order, uneven filling of the orbitals or slight distortion can give a site a gradient or an asymmetry that the structure's symmetry forbids. Where it makes a site's atoms differ, the largest is given. An NQR line leaves out the hyperfine field of that order, which would split it.", "The remaining notes are on the crystal's structure and ground state.", "r²SCAN puts the magnetic metals Cr, Fe and Co too low in energy beside many of their compounds, so one that has been made can seem unstable, most of all where that element is among its competing phases.", "r²SCAN can give a metal moments that are too large, or that the real one lacks, and can choose the wrong order."], "caution": "Some of these results are doubtful; see the notes after them.", "values": {"sites": {"Hf1": {"Vzz_1e21_V_per_m2": -2.91, "asymmetry": 0.0, "isotope": "177Hf", "quadrupole_coupling_size_MHz": 237, "highest_NQR_line_MHz": 50.9}, "Hf2": {"Vzz_1e21_V_per_m2": -1.89, "asymmetry": 0.0, "isotope": "177Hf", "quadrupole_coupling_size_MHz": 154, "highest_NQR_line_MHz": 33.0}, "Hf3": {"Vzz_1e21_V_per_m2": 5.47, "asymmetry": 0.0, "isotope": "177Hf", "quadrupole_coupling_size_MHz": 445, "highest_NQR_line_MHz": 95.4}, "Fe1": {"Vzz_1e21_V_per_m2": -7.0, "asymmetry": 0.0}, "Fe2": {"Vzz_1e21_V_per_m2": -5.64, "asymmetry": 0.0}, "Fe3": {"Vzz_1e21_V_per_m2": -6.24, "asymmetry": 0.28}, "Fe4": {"Vzz_1e21_V_per_m2": -6.3, "asymmetry": 0.4}, "Zn": {"Vzz_1e21_V_per_m2": -0.23, "asymmetry": 0.0, "Vzz_axis": "along c (towards a neighbouring Hf)", "isotope": "67Zn", "quadrupole_coupling_size_MHz": 0.667, "highest_NQR_line_MHz": 0.2}}}, "structure": {"cell": {"a": 4.917, "c": 24.064}, "sites": [["Hf", "3a", 0, 0, 0], ["Hf", "3a", 0, 0, 0.1276], ["Hf", "3a", 0, 0, 0.5072], ["Fe", "3a", 0, 0, 0.3152], ["Fe", "3a", 0, 0, 0.815], ["Fe", "9b", 0.1661, 0.8339, 0.3983], ["Fe", "9b", 0.1674, 0.8326, 0.8989], ["Zn", "3a", 0, 0, 0.6297]], "relaxed_in": "r²SCAN", "starting_structure": "a calculated one from the Alexandria database"}, "ground_state": {"method": "r²SCAN", "program": "dft", "energy_above_hull_meV_per_atom": 42, "magnetic_order": "ferrimagnetic"}, "notes_on_the_results": {"notes": ["At Zn, a coarser mesh of k-points changes the gradient by 7%.", "At Hf1, Hf2, Hf3, Fe1, Fe2, Fe3 and Fe4, a coarser mesh of k-points may change the gradient by up to a quarter, or by 0.04 × 10²¹ V/m² where it is small."]}, "run_times": {"this_property": ["r²SCAN single point with electric field gradients, 2 runs (12 atoms, spin-polarised): 59 s (500 k-points) and 1.9 min (1,323 k-points) on 16 vCPUs (AMD EPYC)."]}}